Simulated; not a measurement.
{"formula": "TlAgTe", "space_group": "Pnma", "property": "point defect", "of": {"defect": "Tl on Ag's site"}, "method": {"name": "r²SCAN+rVV10 supercell at one k-point, searched from several starting structures in PBEsol, corrected for its size, and set against HSE06's band edges", "program": "VASP 6.6.1, with our DFT code for the band edges and the permittivity, and pydefect 0.10.1 for the correction"}, "notes": ["Charges from +2 to 0 were calculated, in a supercell of 48 atoms whose images lie 11.7 Å apart. There, at one mean-value k-point, away from Γ, VASP relaxed eleven defect structures with PBEsol, and then, with r²SCAN+rVV10, the best at each charge that the defect held. A relaxation stops, often at its first step in the second functional, once it is predicted to gain under 4 meV more in the first or 8 meV in the second, and that gain is counted. One that runs out of steps may have up to 50 meV left. The size correction (after Kumagai and Oba) uses a static permittivity of 30 to 44 by axis.", "Only the nearest neighbours are listed, so longer bonds may be left out.", "The remaining notes are on the crystal's structure and ground state.", "r²SCAN+rVV10 puts Cu's and Ag's filled d levels too high, so such a compound's gap is typically 0.6 to 1.1 eV too narrow, and can close.", "With spin–orbit coupling a gap in r²SCAN+rVV10 is usually too narrow, so it needn't be nearer the real one than the gap without."], "caution": "Some of these results are doubtful; see the notes after them.", "values": {"host_band_gap_eV": 1.08, "stable_charges": [0], "further_charges_may_be_stable": true, "transition_levels": [], "formation_energy_with_fermi_level_at_valence_band_top_eV": {"0": 0.66}, "formation_energy_with_fermi_level_in_mid_gap_eV": 0.66, "growth_for_these_energies": {"favours_the_defect": "most", "chemical_potentials_from_elements_at_0_K_eV": {"Tl": -0.3, "Ag": 0.0}, "in_equilibrium_with": ["solid Tl₃AgTe₂ from the Materials Project"]}, "opposite_growth": {"chemical_potentials_from_elements_at_0_K_eV": {"Tl": -0.42, "Ag": 0.0}, "in_equilibrium_with": ["solid Tl₄Ag₁₈Te₁₁ from the Materials Project"], "adds_to_formation_energy_eV": 0.11}}, "structure": {"cell": {"a": 8.696, "b": 4.885, "c": 7.823}, "sites": [["Tl", "4c", 0.0144, 0.25, 0.1761], ["Ag", "4c", 0.335, 0.25, 0.916], ["Te", "4c", 0.1842, 0.25, 0.6013]], "relaxed_in": "r²SCAN+rVV10", "starting_structure": "a measured one from the Crystallography Open Database"}, "ground_state": {"method": "r²SCAN+rVV10", "program": "our DFT code", "energy_above_hull_meV_per_atom": 0, "magnetic_order": "none"}, "repeats": [{"of": "the study of a defect", "report": ["With r²SCAN+rVV10, our DFT code recomputed the charge states that are stable or nearly so, on VASP's structures, with its own PAW files and elemental energies. The conditions of growth, the permittivity and HSE06's shift of the band edges weren't recomputed. Our DFT code's orbitals weren't examined, so VASP's runs decide which states count, and which of them move with a band edge. VASP's values are in brackets. Counting from the valence-band top, it has no level in the gap. The defect's formation energy in mid-gap is 0.64 eV (0.66 eV).", "VASP finds no donor level, and the states that our DFT code repeated give none. VASP finds no acceptor level, and the states that our DFT code repeated give none.", "The repeat doesn't remove any doubt that the notes give."], "run_times": {"this_calculation": ["Our DFT code, r²SCAN+rVV10 single point, 2 runs (48 atoms, 1 k-point): 48 to 51 s each on 4 vCPUs (Intel Xeon).", "Our DFT code, r²SCAN+rVV10 single point with band energies (12 atoms, 72 k-points, bands at 4 k-points): 29 s on 4 vCPUs (Intel Xeon).", "Our DFT code, r²SCAN+rVV10 single point with band energies (12 atoms, 72 k-points, bands at 26 k-points): 12 s on 16 vCPUs (Intel Xeon).", "Together these used 12 vCPU-minutes."]}}], "notes_on_the_results": {"notes": ["Aligned by the mean electrostatic potential, HSE06's valence-band top lies 0.23 eV below r²SCAN+rVV10's, and its conduction-band bottom 0.03 eV above r²SCAN+rVV10's, whose gap is 0.83 eV with the supercell's settings. These values leave out spin–orbit coupling, which narrows the ground state's gap by 0.25 eV. Unless it is said below, a deep level stays put while those edges move, so its depth changes by that edge's shift.", "The defect is neutral at every Fermi level, with no level in the gap.", "At a charge of 0, it has 4 Te at 3.11 to 3.29 Å and 5 Tl at 3.35 to 3.71 Å, where Ag had 4 Te at 2.79 to 3.04 Å and 4 Tl at 3.35 to 3.55 Å, and lies 0.3 Å off the site.", "No run was made at a negative charge, since the search stops where PBEsol shows no level of the defect's own for more electrons, so such a state isn't ruled out. Not every starting structure settled in the search for a distortion that traps an electron at a charge of +2, so a lower state at a charge of +1 may have been missed.", "These further numbers aren't settled. A state at a charge of +2 isn't counted, since a carrier is too loosely held for this method to be trusted on its energy. If it is counted, then by r²SCAN+rVV10's own states, at +2, +1 and 0, (+2/0) lies 0.01 eV above the valence-band top. A carrier in a wide orbital is counted from its band edge there, and moves with it from r²SCAN to HSE06. The energy of so spread a hole depends on the cell. At its one k-point, the perfect crystal's highest filled level lies 0.20 eV below the valence-band top."], "on_the_method": {"known_error": "This sort of defect wasn't checked systematically, but donors' levels deeper than 0.1 eV were 0.4 eV from measured ones on average, and anion vacancies' 0.6 eV; formation energies were 0.5 eV off for Schottky and Frenkel pairs, nearly all in halides, and a like calculation of neutral oxygen vacancies was 0.8 eV off."}}, "run_times": {"this_property": ["Our DFT code, r²SCAN single point, 2 runs (12 atoms): 9 s (45 k-points) and 13 s (128 k-points) on 4 vCPUs (Intel Xeon 6975P-C).", "Our DFT code, r²SCAN single point with band energies, 5 runs (12 atoms, 72 k-points): from 12 s (bands at 10 k-points) to 38 s (bands at 87 k-points) on 4 vCPUs, summing to 1.9 min.", "Our DFT code, HSE06 single point with band energies (12 atoms, 54 k-points, bands at 8 k-points): 5.2 min on 16 vCPUs (AMD EPYC).", "Our DFT code, HSE06 single point (12 atoms, 54 k-points): 2.1 min on 16 vCPUs (AMD EPYC).", "Our DFT code, r²SCAN single point with band energies (12 atoms, 72 k-points, bands at 4 k-points): 17 s on 4 vCPUs (AMD EPYC).", "Our DFT code, r²SCAN DFPT Γ-point phonons, permittivity and Born charges with their ground state (12 atoms, 72 k-points, 270-point k-mesh for the density and further k-points of its own for the field's response): 3.3 min on 16 vCPUs (AMD EPYC).", "pydefect, finite-size charge corrections, 8 runs: 2 to 3 s each on 4 vCPUs (AMD EPYC), summing to 19 s.", "Its runs, timed or not, include those on the perfect crystal, and any on an element, but not those behind its hull of competing phases."]}}